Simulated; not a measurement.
{"formula": "Ba5GaI5", "space_group": "C2/m", "property": "band gap", "method": {"name": "HSE06, without phonons or spin–orbit coupling, but for the values that name the coupling", "program": "dft", "known_error": "In our tests HSE06 closed several narrow gaps, of up to 0.3 eV, and an optical one of 0.75 eV. A zero can also be false where the real crystal has a lower symmetry."}, "notes": ["The calculation keeps the crystal's symmetry, so it could miss a gap that needs orbitals or charges to order, or atoms to pair."], "structure": {"cell": {"a": 15.846, "b": 6.944, "c": 9.948, "beta": 109.11}, "sites": [["Ba", "2a", 0, 0, 0], ["Ba", "4i", 0.3481, 0, 0.6889], ["Ba", "4i", 0.3482, 0, 0.1545], ["Ga", "2b", 0, 0.5, 0], ["I", "2d", 0, 0.5, 0.5], ["I", "4i", 0.1664, 0, 0.8238], ["I", "4i", 0.1834, 0, 0.338]], "relaxed_in": "r²SCAN+rVV10", "starting_structure": "a calculated one from the Alexandria database"}, "values": {"band_gap_eV": 0.0, "band_gap_with_spin_orbit_eV": 0.0}, "ground_state": {"method": "r²SCAN+rVV10", "program": "dft", "energy_above_hull_meV_per_atom": 29, "band_gap_eV": 0.0, "band_gap_with_spin_orbit_eV": 0.0, "magnetic_order": "none"}, "notes_on_the_results": {"notes": ["The bands touch, cross or nearly do, so any gap is under 0.05 eV.", "The band edges aren't followed once the gap has closed, so how far the bands overlap or have crossed is unknown.", "When HSE06 is made self-consistent with spin–orbit coupling, any gap is still under 0.05 eV."]}, "run_times": {"this_property": ["HSE06 single point with band energies (11 atoms, 36 k-points, bands at 6 k-points): 3.1 min on 32 vCPUs (AMD EPYC).", "HSE06+SOC single point with band energies (11 atoms, 36 k-points, bands at 3 k-points): 1.8 h on 32 vCPUs (AMD EPYC).", "Together these used 59 vCPU-hours."]}}